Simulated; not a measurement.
{"formula": "MgMnP2O7", "space_group": "P-1", "property": "Bader charges", "method": {"name": "r²SCAN+U (U = 1.7 eV on Mn), with Bader's analysis of the density", "program": "our DFT code", "known_error": "In our tests on over 100 crystals, our DFT code's and VASP's mean charges of an element differed by 0.01 e in the median, and by about 0.3 e at most, in perchlorates, where our DFT code's match a calculation with all the electrons."}, "notes": ["Sites are numbered by element in the order of the structure's list, and are given only where an element's atoms differ by 0.05 e or more.", "A Bader charge is not an oxidation state: in a salt it's usually smaller, and in an alloy it also counts how the atoms share the space.", "Our own script averages the atoms' charges, and gives any maximum of the density on a bond between two like atoms of a non-metal or metalloid to those atoms.", "The remaining notes are on the crystal's structure and ground state.", "In our tests on oxides of divalent Mn or Ni, the gap in r²SCAN with a U was mostly too narrow, by up to 1.8 eV.", "r²SCAN+U can choose the wrong magnetic order, or give one to a crystal that really has none."], "structure": {"cell": {"a": 5.323, "b": 6.516, "c": 7.435, "alpha": 80.29, "beta": 84.72, "gamma": 72.49}, "sites": [["Mg", "2i", 0.1727, 0.3465, 0.3547], ["Mn", "2i", 0.2008, 0.8425, 0.8442], ["P", "2i", 0.2791, 0.8101, 0.3884], ["P", "2i", 0.2926, 0.3149, 0.9172], ["O", "2i", 0.1101, 0.6543, 0.4233], ["O", "2i", 0.1184, 0.0468, 0.3359], ["O", "2i", 0.1382, 0.5378, 0.8248], ["O", "2i", 0.1437, 0.147, 0.9279], ["O", "2i", 0.3948, 0.3182, 0.102], ["O", "2i", 0.4411, 0.7571, 0.2011], ["O", "2i", 0.4634, 0.779, 0.54]], "relaxed_in": "r²SCAN+U (U = 1.7 eV on Mn)", "starting_structure": "a calculated one from the Materials Project"}, "values": {"mean_charges_e": {"Mg": 1.79, "Mn": 1.61, "P": 3.9, "O": -1.6}, "charges_of_unlike_sites_e": {"O1": -1.62, "O2": -1.59, "O3": -1.59, "O4": -1.56, "O5": -1.58, "O6": -1.64, "O7": -1.6}, "mean_basin_volumes_Å3": {"Mg": 4.8, "Mn": 10.8, "P": 2.7, "O": 14.3}}, "ground_state": {"method": "r²SCAN+U", "program": "our DFT code", "energy_above_hull_meV_per_atom": 0, "magnetic_order": "antiferromagnetic"}, "run_times": {"this_property": ["Our DFT code, r²SCAN+U single point with Bader charges (44 atoms, 84 k-points, spin-polarised): 77 s on 16 vCPUs (AMD EPYC)."]}}